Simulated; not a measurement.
{"formula": "Ag5Au2Te4", "space_group": "C2/m", "property": "optical response and colour of a metal", "method": {"name": "r²SCAN+rVV10", "program": "dft", "known_error": "In our tests on 21 metals, its reflectance near 633 nm missed the measured one by 4 percentage points in the median, but by 19 to 28 in copper, TiN and AuAl₂, and in an earlier test by 38 in VN."}, "notes": ["The spectrum is that of independent particles, without local fields or spin–orbit coupling. The free electrons' damping isn't calculated, but taken as 0.1 eV. The transitions between bands are smeared by 0.1 eV, and their lifetimes, which would smooth peaks and dips, are left out.", "A reflectance is a flat surface's at normal incidence, and the colour is that of its mirror reflection in daylight. They and ε are means over polarisations. The film is free-standing and has that mean ε, and the sunlight is AM1.5G. The sphere is far smaller than the wavelength, and a value for a range is a mean over photon energy.", "r²SCAN+rVV10 puts the filled d bands of Ag too high, so any transitions from them begin too low, in a true metal by some tenths of an eV.", "The lowest plasmon is taken as the first energy at which ε₁ rises through zero with an ε₂ under 2, or under 5 if that zero is sharp. The strongest peak of energy loss can lie far higher. Over 8 eV ε₁ often grazes zero, so the plasmon can be many eV wide, and another zero could have counted. Its energy hasn't been tested against measurement."], "structure": {"cell": {"a": 16.215, "b": 4.341, "c": 8.99, "beta": 116.16}, "sites": [["Ag", "2a", 0, 0, 0], ["Ag", "4i", 0.3117, 0, 0.0678], ["Ag", "4i", 0.3974, 0, 0.4217], ["Au", "4i", 0.0694, 0, 0.7581], ["Te", "4i", 0.2306, 0, 0.7252], ["Te", "4i", 0.463, 0, 0.759]], "relaxed_in": "r²SCAN+rVV10", "starting_structure": "a calculated one from the Alexandria database"}, "values": {"unscreened_plasma_energy_of_free_electrons_eV": 2.07, "least_unscreened_plasma_energy_over_polarisations_eV": 0.82, "polarisation_of_plasmon_and_onset": "in the direction in which the crystal conducts best", "lowest_plasmon_eV": 11.54, "interband_onset_eV": null, "reflectance_percent": {"450 nm": 36, "550 nm": 37, "633 nm": 34, "650 nm": 33}, "permittivity_at_633_nm": {"ε1": 12, "ε2": 6.2}, "interband_ε2": {"0.5 eV": 20, "0.75 eV": 7.9, "1 eV": 5.2, "1.25 eV": 3.7, "1.5 eV": 4.5, "2 eV": 6.5, "3 eV": 12, "5 eV": 8.3}, "colour_CIELAB": {"L*": 67, "a*": -1, "b*": 0, "C*": 1}, "sunlight_absorbed_by_an_opaque_piece_percent": 65, "daylight_through_a_10_nm_film_percent": 41, "width_of_hyperbolic_range_eV": 0.0, "absorption_of_a_small_sphere_in_water_um2_per_um3": {"400 to 700 nm": 8.8, "700 to 1350 nm": 5.6}, "mean_interband_ε2_from_800_to_2500_nm": 7.0}, "ground_state": {"method": "r²SCAN+rVV10", "program": "dft", "energy_above_hull_meV_per_atom": 83, "magnetic_order": "none"}, "notes_on_the_results": {"notes": ["The free electrons' plasma energy is 2.07 eV (3.0 along b, 1.7 at 9° from a and 0.8 nearly perpendicular to the ab plane). The plasmon is given for light polarised in the direction in which the crystal conducts best. That polarisation's ε₁ first rises through zero at 1.21 eV, but with an ε₂ of 4.4 that is too damped to count as a plasmon. With such a loss a zero counts only if its width is under a fifth of its energy, and this one's width is 0.43 eV. The lowest zero that is sharp, or has little loss, is the plasmon at 11.54 eV.", "Up to 8 eV, the mean ε₂ of the transitions between bands has a local peak of 12 at 3.2 eV. For light polarised in the direction in which the crystal conducts best, the ε₂ of the transitions between bands is already over 1 at 0.3 eV, the lowest energy that is looked at, so no onset is given. A clear window, in which it stays under 1 just above the plasmon, is looked for only where the plasmon lies under 5 eV.", "At 633 nm, depending on the polarisation, the reflectance runs from 31 to 39%, a contrast of 8 points.", "Between 0.5 and 5 eV, a small sphere of it in water absorbs with its most prominent peak at 1.13 eV, where its cross-section for each volume is 8.6 μm² per μm³ and ε is −1.8 + 5.3i for the polarisation that absorbs most. By 5 eV that cross-section has risen further, to 53. The sphere's plasmon needs ε₁ near −3.5 and a small ε₂.", "From 3.69 eV to 5.55 eV, ε₁ is negative for one polarisation and positive for another, and that is the widest of several such stretches. But to count as hyperbolic it has to be larger in size than ε₂ in both, and no such range is 0.05 eV wide. Within that stretch it comes nearest at 4.32 eV, where ε is −2.0 + 8.2i at 19° from a and 2.9 + 9.2i at 45° from c."]}, "run_times": {"this_property": ["r²SCAN+rVV10 single point with independent-particle optics (11 atoms, 200 k-points, 100-point k-mesh for the optics, 178 bands, k·p interpolation between the k-points): 77 s on 16 vCPUs (Intel Xeon)."]}}